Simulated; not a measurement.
{"formula": "FeAsS", "space_group": "P2_1/c", "property": "point defect", "of": {"defect": "P on S's site"}, "method": {"name": "r²SCAN supercell at one k-point, searched from several starting structures in PBEsol, corrected for its size, and set against HSE06's band edges", "program": "VASP 6.6.1, with our DFT code for the band edges and the permittivity, and pydefect 0.10.1 for the correction", "known_error": "Twenty-four acceptors' levels were 0.26 eV from measured ones on average, and mostly too deep; formation energies were 0.5 eV off for Schottky and Frenkel pairs, nearly all in halides, and a like calculation of neutral oxygen vacancies was 0.8 eV off."}, "notes": ["Charges from +1 to −1 were calculated, in a supercell of 72 atoms whose images lie 10.7 Å apart. There, at one mean-value k-point, away from Γ, VASP relaxed eight defect structures with PBEsol, and then, with r²SCAN, the best at each charge that the defect held. A relaxation stops, often at its first step in the second functional, once it is predicted to gain under 4 meV more in the first or 8 meV in the second, and that gain is counted. One that runs out of steps may have up to 50 meV left. The size correction (after Kumagai and Oba) uses a static permittivity of 29 to 33 by axis.", "Only the nearest neighbours are listed, so longer bonds may be left out. HSE06 may make the gap of a non-magnetic compound of Fe far too wide, as it does pyrite's by over 1 eV, so levels may lie nearer one edge or both than is given. The edges' error also passes into the formation energies of charged states, and of those with a shallow or localised carrier."], "values": {"host_band_gap_eV": 1.28, "stable_charges": [0, -1], "transition_levels": [{"charges": "0/-1", "above_valence_band_eV": 0.55, "below_conduction_band_eV": 0.73}], "formation_energy_with_fermi_level_at_valence_band_top_eV": {"0": 0.44, "-1": 0.99}, "formation_energy_with_fermi_level_in_mid_gap_eV": 0.35, "growth_for_these_energies": {"favours_the_defect": "most", "chemical_potentials_from_elements_at_0_K_eV": {"P": -0.47, "S": -0.67}, "in_equilibrium_with": ["solid FeS from the Materials Project", "solid FeP from the Materials Project"]}, "unpaired_electrons": {"0": 1, "-1": 0}, "capture_of_a_carrier": {"charge_before": 0, "captures": "electron", "zero_phonon_line_eV": 0.73, "relaxation_energy_eV": 0.16, "mean_phonon_energy_meV": 43, "huang_rhys_factor": 3.7, "classical_barrier_to_nonradiative_capture_eV": 0.53, "emission_peak_if_radiative_eV": 0.58, "emission_width_at_300_K_eV": 0.23}}, "structure": {"cell": {"a": 5.697, "b": 5.643, "c": 5.714, "beta": 111.72}, "sites": [["Fe", "4e", 0.2126, 0.0087, 0.2038], ["As", "4e", 0.3527, 0.6304, 0.1288], ["S", "4e", 0.1523, 0.1304, 0.8225]], "relaxed_in": "r²SCAN", "starting_structure": "a measured one from the Crystallography Open Database"}, "ground_state": {"method": "r²SCAN", "program": "our DFT code", "energy_above_hull_meV_per_atom": 5, "magnetic_order": "none"}, "notes_on_the_results": {"notes": ["Aligned by the mean electrostatic potential, HSE06's valence-band top lies 0.34 eV below r²SCAN's, and its conduction-band bottom 0.13 eV above r²SCAN's, whose gap is 0.81 eV with the supercell's settings. Unless it is said below, a deep level stays put while those edges move, so its depth changes by that edge's shift.", "At a charge of −1, it has 3 Fe at 2.22 Å and 1 As at 2.33 Å, where S had 3 Fe at 2.17 to 2.21 Å and 1 As at 2.37 Å. At a charge of 0, with one unpaired electron and 48% of the atoms' spin on one Fe, it has 3 Fe at 2.19 to 2.26 Å and 1 As at 2.33 Å, where S had 3 Fe at 2.17 to 2.21 Å and 1 As at 2.37 Å.", "These energies put the crystal 5 meV per atom above its competing phases of other formulas, which is within the functional's error, so it is taken as level with them, which narrows the chemical potentials' range or fixes them.", "At a charge of 0 the defect can capture an electron from the conduction-band bottom, which frees 0.73 eV. The atoms then move, by 1.0 amu^½ Å in mass-weighted distance, and give 0.16 eV to phonons, so the emission peaks at 0.58 eV. Of that relaxation, 0.02 eV is the correction for the cell's size, mostly for the ions' polarisation beyond it. The motion and its forces are only those within the cell. By the forces that set off that motion, the phonons' mean energy is 43 meV, and so the Huang–Rhys factor is 3.7. That makes the band 0.19 eV wide at half its height in the cold, and 0.23 eV at 300 K. The two states' parabolas cross 0.53 eV up, which is the classical barrier to capture without light. Any error in HSE06's gap passes into these energies. Stiff modes rule the phonons' mean energy, so the Huang–Rhys factor is a lower bound. In our tests in GaN, this method's emission peaks were 0.15 to 0.9 eV too low.", "With the Fermi level less than 0.29 eV below the conduction-band bottom its energy is below zero, so it would form until it had pushed the Fermi level back.", "The remaining notes are on the crystal's structure and ground state.", "At its size, the gap in r²SCAN is typically 20 to 40% too narrow, by our tests, and can be under half the real one."]}, "run_times": {"this_property": ["Our DFT code, r²SCAN single point (12 atoms, 48 k-points): 8 s on 4 vCPUs (AMD EPYC).", "Our DFT code, HSE06 single point with band energies (12 atoms, 96 k-points, bands at 7 k-points): 3.3 min on 16 vCPUs (AMD EPYC).", "Our DFT code, HSE06 single point (12 atoms, 96 k-points): 1.8 min on 16 vCPUs (AMD EPYC).", "Our DFT code, r²SCAN single point with band energies (12 atoms, 5×5×5 k-mesh, bands at 4 k-points): 16 s on 4 vCPUs (AMD EPYC).", "Our DFT code, r²SCAN DFPT Γ-point phonons, permittivity and Born charges with their ground state (12 atoms, 150 k-points, further k-points of its own for the field's response): 57 s on 16 vCPUs (AMD EPYC).", "pydefect, finite-size charge corrections, 9 runs: 2 to 3 s each on 4 vCPUs (AMD EPYC), summing to 23 s.", "Its runs, timed or not, include those on the perfect crystal, and any on an element, but not those behind its hull of competing phases."]}}